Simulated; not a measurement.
{"conductor": "W (bcc)", "boundary": "Σ9 (114)[1-10] symmetric tilt boundary", "disorientation_deg": 38.9, "guest": "Zn", "series": ["The resistance that guests add to the Σ9 (114)[1-10] symmetric tilt boundary of W (bcc)", "The resistance that Zn adds to conductors' grain boundaries"], "method": "Landauer transmission at zero bias between two semi-infinite perfect crystals, from plane-wave PAW DFT in our DFT code, in r²SCAN, PBEsol, LAK (the meta-GGA of Lebeda, Aschebrock and Kümmel) and PBEsol+SOC (with spin–orbit coupling), all on one structure. The junction's potential comes from a slab of 65 atoms, with about 15 Å or more of each crystal, k-points that span 38 Å or more, a Gaussian smearing of 0.1 eV and no search for lower electronic states. Each crystal's potential comes from a bulk run of its own. The plane waves fade out smoothly around 360 eV in r²SCAN, 330 eV in PBEsol, 570 eV in LAK and 330 eV in PBEsol+SOC. The conductance per area, G, is averaged over the electrons' energies at 300 K, with the atoms at rest, and is summed over 1,361 inequivalent k-points in r²SCAN, which the program refined. With G₁ and G₂ the perfect crystals' ballistic conductances, the specific resistance is 1/G − (1/G₁ + 1/G₂)/2, a formula that takes the arriving electrons' directions to be randomised. 1 fΩ m² is 10⁻¹⁵ Ω m². Those sizes and methods are of the cell with 4.69 guests per nm². The clean boundary has the same cutoffs, in its own repeat.", "structure_found_by": "The clean boundary is flat, ordered and at 0 K. 4,197 trials on interatomic potentials, ranked by the learned potential PET-MAD, proposed its forms. r²SCAN relaxed the best in a periodic bicrystal, whose boundaries are about 13 Å apart, and this is the lowest that ended soundly, or the simplest that ties with it. It was then set between two perfect crystals at r²SCAN's lattice, which were held at the offset of that bicrystal's grains, and r²SCAN relaxed the 19 Å between them again, in a slab with about 7 Å or more of each. At 1.17 guests per nm², a learned potential proposed the guest's sites, r²SCAN relaxed 6 of them, and the lowest sound one was taken. Each denser cell starts from that site in a smaller repeat, with no new search, so it needn't be the lowest form at its coverage, and whether it would form wasn't calculated. Every cell was relaxed as a bicrystal with guests at one of its two boundaries, whose grains could part and slide, and then between perfect crystals as the clean one was. The guests are an ordered array, and not a random one. The dilute guest had no moment over 0.1 μB, so no cell has spin.", "tests": "On 15 ordered grain boundaries in 11 conductors, 25 Å of each crystal in the slab changed the resistance by at most 0.5%. Relaxing a region about 10 Å thicker around each of those boundaries changed its resistance by at most 2%. As a second code, SIESTA with TBtrans repeated 200 of our smaller ordered boundaries in PBEsol, on the same structures and by the same formula. Of those, 95 had a guest, and 183 were drawn at random. It gave no result on 2 more. Our DFT code's whole resistance differed from SIESTA's by a median 1.3%, and by at most 20%. In seven null tests, in which the guest was the host's own atom in a shaken supercell, the resistance came within 1.5% of the clean boundary's, and our margin for a real change is twice that. Without the refined run, what the guests add in the main method moved by a median 0.2% of the clean boundary's resistance, and by at most 3%, in 51 cells of 19 cases. A null test at copper's coherent twin was then 3.6% off, so without that run the margin is 7% at a boundary that reflects under a tenth.", "lab_check": "We found no usable measurement of what a known amount of an impurity adds to a boundary's resistance. On elemental metals' clean boundaries this method missed its lab check, as in earlier studies, since real polycrystals resisted up to several times as much.", "the_dilute_site": {"about": "In r²SCAN, PBEsol and RPBE, on r²SCAN's structures, scaled to each method's lattice, at a fixed length and at 0 K. A negative energy favours the boundary over the guest's lowest site in the bulk. In 20 tests, twice the area moved such an energy by about 0.04 eV on average (3 to 6% of the mean size), and by 0.2 eV at most. The lab check above isn't of these energies.", "sort": "in place of W", "distance_from_the_boundary's_plane_A": 0.04, "segregation_energy_eV": {"r²SCAN": -0.97, "PBEsol": -0.86, "RPBE": -0.76}}, "by_coverage": [{"guests_per_nm2": 1.17, "guests'_spacing_along_their_rows_and_between_those_A": [9.0, 9.5], "doubts": ["Some of these results are doubtful; see the notes after them."], "results": {"r²SCAN": {"specific_resistance_fOhm_m2": 1.35, "conductance_per_fOhm_m2": 0.4002, "perfect_crystal's_ballistic_conductance_per_fOhm_m2": 0.87, "percent_of_channels_reflected": 54.0, "program's_estimate_of_the_k_sum's_error_in_the_conductance_percent": 0.8}, "PBEsol": {"specific_resistance_fOhm_m2": 1.25, "conductance_per_fOhm_m2": 0.4354, "perfect_crystal's_ballistic_conductance_per_fOhm_m2": 0.954, "percent_of_channels_reflected": 54.3, "program's_estimate_of_the_k_sum's_error_in_the_conductance_percent": 0.8}, "LAK": {"specific_resistance_fOhm_m2": 1.58, "conductance_per_fOhm_m2": 0.3464, "perfect_crystal's_ballistic_conductance_per_fOhm_m2": 0.766, "percent_of_channels_reflected": 54.8, "program's_estimate_of_the_k_sum's_error_in_the_conductance_percent": 0.8}, "PBEsol+SOC": {"specific_resistance_fOhm_m2": 1.55, "conductance_per_fOhm_m2": 0.3587, "perfect_crystal's_ballistic_conductance_per_fOhm_m2": 0.808, "percent_of_channels_reflected": 55.6, "program's_estimate_of_the_k_sum's_error_in_the_conductance_percent": 0.9}}, "clean_boundary's_specific_resistance_fOhm_m2": {"r²SCAN": 1.32, "PBEsol": 1.22, "LAK": 1.54, "PBEsol+SOC": 1.6}, "added_resistance_fOhm_m2": {"r²SCAN": 0.03, "PBEsol": 0.02, "LAK": 0.04, "PBEsol+SOC": -0.05}, "added_as_percent_of_the_clean": {"r²SCAN": 2, "PBEsol": 2, "LAK": 2, "PBEsol+SOC": -3}, "agreement": "The change is within our margin of 3% in every method.", "in_r²SCAN": {"guest's_neighbours_within_1.25_times_its_shortest_bonds_A": {"W": [2.59, 2.61, 2.66, 2.66, 2.66, 2.66, 2.68, 2.88, 2.9, 3.03, 3.03]}, "widening_over_the_clean_boundary_A": -0.07, "grains'_slide_from_the_start_A": 0.02, "largest_change_in_a_distance_under_3.5_A_from_the_start_A": 0.05, "guest's_Bader_charge_e": -0.39}, "notes_on_the_results": {"doubts": ["In r²SCAN and PBEsol and LAK and PBEsol+SOC this cell or the clean one lacks the second, refined self-consistent run, so their difference is less sure.", "In the transmission's longer slab r²SCAN leaves a force of 0.12 eV/Å on a relaxed atom."]}}, {"guests_per_nm2": 2.35, "guests'_spacing_along_their_rows_and_between_those_A": [5.3, 8.1], "doubts": ["Some of these results are doubtful; see the notes after them."], "results": {"r²SCAN": {"specific_resistance_fOhm_m2": 1.3, "conductance_per_fOhm_m2": 0.4074, "perfect_crystal's_ballistic_conductance_per_fOhm_m2": 0.87, "percent_of_channels_reflected": 53.1, "program's_estimate_of_the_k_sum's_error_in_the_conductance_percent": 0.7}, "PBEsol": {"specific_resistance_fOhm_m2": 1.21, "conductance_per_fOhm_m2": 0.4429, "perfect_crystal's_ballistic_conductance_per_fOhm_m2": 0.952, "percent_of_channels_reflected": 53.5, "program's_estimate_of_the_k_sum's_error_in_the_conductance_percent": 0.7}, "LAK": {"specific_resistance_fOhm_m2": 1.52, "conductance_per_fOhm_m2": 0.3537, "perfect_crystal's_ballistic_conductance_per_fOhm_m2": 0.766, "percent_of_channels_reflected": 53.8, "program's_estimate_of_the_k_sum's_error_in_the_conductance_percent": 0.7}, "PBEsol+SOC": {"specific_resistance_fOhm_m2": 1.48, "conductance_per_fOhm_m2": 0.3673, "perfect_crystal's_ballistic_conductance_per_fOhm_m2": 0.807, "percent_of_channels_reflected": 54.5, "program's_estimate_of_the_k_sum's_error_in_the_conductance_percent": 0.7}}, "clean_boundary's_specific_resistance_fOhm_m2": {"r²SCAN": 1.32, "PBEsol": 1.22, "LAK": 1.54, "PBEsol+SOC": 1.6}, "added_resistance_fOhm_m2": {"r²SCAN": -0.02, "PBEsol": -0.02, "LAK": -0.02, "PBEsol+SOC": -0.11}, "added_as_percent_of_the_clean": {"r²SCAN": -1, "PBEsol": -1, "LAK": -1, "PBEsol+SOC": -7}, "agreement": "The change is within our margin of 3% in some of the methods.", "in_r²SCAN": {"guest's_neighbours_within_1.25_times_its_shortest_bonds_A": {"W": [2.58, 2.6, 2.63, 2.64, 2.65, 2.65, 2.67, 2.84, 2.84, 3.0, 3.05]}, "widening_over_the_clean_boundary_A": -0.15, "grains'_slide_from_the_start_A": 0.05, "largest_change_in_a_distance_under_3.5_A_from_the_start_A": 0.17, "guest's_Bader_charge_e": -0.39}, "notes_on_the_results": {"doubts": ["In r²SCAN and PBEsol and LAK and PBEsol+SOC this cell or the clean one lacks the second, refined self-consistent run, so their difference is less sure.", "In the transmission's longer slab r²SCAN leaves a force of 0.11 eV/Å on a relaxed atom."]}}, {"guests_per_nm2": 4.69, "guests'_spacing_along_their_rows_and_between_those_A": [4.5, 4.8], "doubts": ["Some of these results are doubtful; see the notes after them."], "results": {"r²SCAN": {"specific_resistance_fOhm_m2": 1.77, "conductance_per_fOhm_m2": 0.3422, "perfect_crystal's_ballistic_conductance_per_fOhm_m2": 0.87, "percent_of_channels_reflected": 60.7, "program's_estimate_of_the_k_sum's_error_in_the_conductance_percent": 0.7}, "PBEsol": {"specific_resistance_fOhm_m2": 1.64, "conductance_per_fOhm_m2": 0.3715, "perfect_crystal's_ballistic_conductance_per_fOhm_m2": 0.951, "percent_of_channels_reflected": 60.9, "program's_estimate_of_the_k_sum's_error_in_the_conductance_percent": 0.7}, "LAK": {"specific_resistance_fOhm_m2": 2.1, "conductance_per_fOhm_m2": 0.2936, "perfect_crystal's_ballistic_conductance_per_fOhm_m2": 0.764, "percent_of_channels_reflected": 61.6, "program's_estimate_of_the_k_sum's_error_in_the_conductance_percent": 0.7}, "PBEsol+SOC": {"specific_resistance_fOhm_m2": 2.06, "conductance_per_fOhm_m2": 0.3031, "perfect_crystal's_ballistic_conductance_per_fOhm_m2": 0.807, "percent_of_channels_reflected": 62.5, "program's_estimate_of_the_k_sum's_error_in_the_conductance_percent": 0.8}}, "clean_boundary's_specific_resistance_fOhm_m2": {"r²SCAN": 1.32, "PBEsol": 1.22, "LAK": 1.54, "PBEsol+SOC": 1.6}, "added_resistance_fOhm_m2": {"r²SCAN": 0.45, "PBEsol": 0.42, "LAK": 0.55, "PBEsol+SOC": 0.46}, "added_as_percent_of_the_clean": {"r²SCAN": 34, "PBEsol": 34, "LAK": 36, "PBEsol+SOC": 29}, "agreement": "All 4 methods with a value have it raise the resistance, by 29% to 36%.", "in_r²SCAN": {"guest's_neighbours_within_1.25_times_its_shortest_bonds_A": {"W": [2.57, 2.61, 2.61, 2.61, 2.63, 2.63, 2.69, 2.78, 2.81, 3.05, 3.05]}, "widening_over_the_clean_boundary_A": -0.3, "grains'_slide_from_the_start_A": 0.04, "largest_change_in_a_distance_under_3.5_A_from_the_start_A": 0.18, "guest's_Bader_charge_e": -0.35}, "notes_on_the_results": {"doubts": ["In r²SCAN and PBEsol and LAK and PBEsol+SOC this cell or the clean one lacks the second, refined self-consistent run, so their difference is less sure.", "In the transmission's longer slab r²SCAN leaves a force of 0.10 eV/Å on a relaxed atom."]}}], "the_boundary": {"about": "In r²SCAN, for the clean boundary in the periodic bicrystal. A bond joins atoms within 3.83 Å. An atom is disturbed if its neighbours lie, as a root mean square, over a tenth of the shortest bond from their places in either grain.", "lattice_constants_A": [3.169, 3.169, 3.169], "energy_J_m2": 2.654, "excess_volume_A3_per_A2": 0.35, "repeat's_area_A2": 21.3, "the_boundary's_plane_is": "no mirror or glide plane", "disturbed_atoms_per_nm2": 28.2, "net_bonds_missing_per_nm2": 14.1, "shortest_distances_A": {"bicrystal": {"W–W": 2.59}, "bulk": {"W–W": 2.74}}}, "structure_at_4.69_guests_per_nm2": {"guest's_place_among_the_atoms_between_counted_from_0": 12, "repeat_in_the_plane_A": [[4.4816, 0.0, 0.0], [-2.2408, 4.7535, 0.0]], "lower_crystal": {"fills_the_heights_below_A": 3.233, "vectors_A": [[-4.4816, 0.0, 0.0], [-2.2408, -4.7535, 0.0], [2.2408, 2.1127, 0.7469]], "atoms_A": [["W", 1.12, 2.408, 6.595]]}, "atoms_between_A": [["W", 1.12, 3.463, 3.605], ["W", 1.12, 0.82, 4.354], ["W", -1.121, 2.934, 5.1], ["W", 3.361, 0.295, 5.841], ["W", 1.12, 2.405, 6.601], ["W", -1.121, 4.519, 7.345], ["W", 3.361, 1.88, 8.09], ["W", 1.12, 4.002, 8.809], ["W", 1.12, 1.328, 9.592], ["W", -1.121, 3.47, 10.328], ["W", 3.361, 0.801, 11.063], ["W", 1.12, 3.013, 11.683], ["Zn", -1.121, 2.519, 12.969], ["W", 1.12, 0.452, 13.045], ["W", 1.12, 2.835, 14.26], ["W", 3.361, 0.692, 14.831], ["W", -1.121, 3.359, 15.616], ["W", 1.12, 1.221, 16.361], ["W", 1.12, 3.894, 17.134], ["W", 3.361, 1.769, 17.848], ["W", -1.121, 4.41, 18.597], ["W", 1.12, 2.296, 19.344], ["W", 3.361, 0.182, 20.104], ["W", -1.121, 2.818, 20.841], ["W", 1.12, 0.706, 21.591]], "upper_crystal": {"fills_the_heights_above_A": 21.96, "vectors_A": [[4.4816, 0.0, 0.0], [2.2408, 4.7535, 0.0], [-2.2408, -2.1127, 0.7469]], "atoms_A": [["W", 1.12, 2.29, 19.346]]}}, "run_times": ["r²SCAN relaxation between two leads, in our DFT code, 2 runs (43 atoms): 42 to 69 s each on 16 vCPUs (AMD EPYC).", "r²SCAN relaxation of a bicrystal and its third vector, in our DFT code, 2 runs (136 atoms): 104 to 185 s each on 32 vCPUs (AMD EPYC, Intel Xeon).", "r²SCAN relaxation between two leads, in our DFT code (172 atoms): 439 s on 32 vCPUs (AMD EPYC).", "r²SCAN transmission in our DFT code (260 atoms): 518 s on one H100.", "PBEsol transmission in our DFT code, 2 runs (130 to 260 atoms): 155 to 515 s each on one H100.", "LAK transmission in our DFT code, 2 runs (130 to 260 atoms): 210 to 680 s each on one H100.", "PBEsol+SOC transmission in our DFT code, 3 runs (65 to 260 atoms): 333 to 2,830 s each on one H100.", "r²SCAN transmission in our DFT code, 2 runs (65 atoms): 1,056 to 1,169 s each on 16 vCPUs (AMD EPYC, Intel Xeon).", "PBEsol transmission in our DFT code, 2 runs (65 atoms): 854 to 1,650 s each on 16 vCPUs (AMD EPYC, Intel Xeon Platinum 8375C).", "LAK transmission in our DFT code, 2 runs (65 atoms): 1,516 to 1,967 s each on 16 vCPUs (AMD EPYC, Intel Xeon).", "PBEsol+SOC transmission in our DFT code (65 atoms): 4,596 s on 32 vCPUs (Intel Xeon).", "r²SCAN relaxation of a bicrystal and its third vector, in our DFT code, 4 runs (34 to 68 atoms): 67 to 147 s each on 16 vCPUs (AMD EPYC, Intel Xeon, Intel Xeon 6975P-C).", "r²SCAN relaxation between two leads, in our DFT code (86 atoms): 17 s on one H100.", "r²SCAN transmission in our DFT code (130 atoms): 7,251 s on 32 vCPUs (Intel Xeon)."]}